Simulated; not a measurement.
{"formula": "Y2Ru3Si", "space_group": "R-3m", "property": "altermagnetism and spin splitting", "method": {"name": "r²SCAN", "program": "dft", "known_error": "Its classing of a given order agreed with a second analysis for all 137 antiferromagnets in our tests, so it is as sure as the calculated order and structure."}, "notes": ["The remaining notes are on the crystal's structure and ground state.", "r²SCAN can give a metal moments that are too large, or that the real one lacks, and can choose the wrong order."], "caution": "The crystal's structure or ground state is in some doubt; see the notes after the results.", "values": {"is_altermagnet": false, "largest_spin_moment_within_a_sphere_μB": 0.54}, "structure": {"cell": {"a": 5.481, "c": 11.969}, "sites": [["Y", "6c", 0, 0, 0.3721], ["Ru", "9d", 0.5, 0, 0.5], ["Si", "3a", 0, 0, 0]], "relaxed_in": "r²SCAN", "starting_structure": "a calculated one from the Alexandria database"}, "ground_state": {"method": "r²SCAN", "program": "dft", "energy_above_hull_meV_per_atom": 58, "magnetic_order": "antiferromagnetic", "kind_of_order_is_decided_in_this_method": false}, "notes_on_the_results": {"notes": ["In the calculated order, spins are parallel out to 2.74 Å, and opposed in all of the Ru–Ru pairs at 4.29 Å and in none at 4.75 Å. The real crystal's pattern can be another.", "It isn't an altermagnet, since a translation takes one spin's atoms to the other's, which makes the two spins' bands the same at every k-point. None of the orders that were searched is one.", "The remaining notes are on the crystal's structure and ground state.", "The magnetic order is undecided, since the lowest states are too close to rank with confidence.", "The ground state leaves out spin–orbit coupling, which is strong on Ru, and can change or remove the moments, and with them the order and any gap."]}}